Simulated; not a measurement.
{"formula": "Li4TaVO6", "space_group": "C2", "property": "magnetocrystalline anisotropy and orbital moments", "method": {"name": "r²SCAN with spin–orbit coupling, in the projected form, by second variation", "program": "dft", "known_error": "Our tests hardly cover such a crystal, and so don't give its error. r²SCAN has no unique form for spins that can tilt. On 60 random magnets with small cells, in the DFT code but with older PAW data and coarser k-meshes, the spin–orbit part in its multicollinear form, which we trust less, differed from the projected form's by a median of 21%, and had the other sign for 6. In the projected form, second variation came within 10% of self-consistent runs for 56 of the 58 of those that had both."}, "notes": ["These values belong to the calculated collinear order, which may well not be the real one, and another order would have others.", "In the calculated order, spins are opposed in half of the V–V pairs at 5.12 Å and in all at 5.14 Å. The real crystal's pattern can be another.", "Spin–orbit coupling is added to the collinear state by second variation. In r²SCAN the spin moments within atomic spheres are V ±1.47 μB. This calculation leaves out the U, so its moments and gap differ from the ground state's. Without spin–orbit coupling, and on a rough k-mesh, the gap is about 0.9 eV.", "With so heavy an element, second variation can be a third off a self-consistent result.", "The anisotropy is for 0 K, and includes the dipolar energy. We haven't tested the orbital moments against measurements.", "The remaining notes are on the crystal's structure and ground state.", "In our tests on oxides, the gap in r²SCAN with a U missed measured ones by 0.5 eV on average, and was about as often too wide as too narrow.", "r²SCAN+U can choose the wrong magnetic order, or give one to a crystal that really has none."], "caution": "Some of these results are doubtful; see the notes after them.", "structure": {"cell": {"a": 5.16, "b": 8.843, "c": 5.142, "beta": 110.22}, "sites": [["Li", "2a", 0, 0, 0], ["Li", "2a", 0, 0.3162, 0], ["Li", "2a", 0, 0.6737, 0], ["Li", "2b", 0, 0.1608, 0.5], ["Ta", "2b", 0, 0.4906, 0.5], ["V", "2b", 0, 0.8307, 0.5], ["O", "4c", 0.2244, 0.6601, 0.7302], ["O", "4c", 0.246, 0.4858, 0.2718], ["O", "4c", 0.2459, 0.3382, 0.738]], "relaxed_in": "r²SCAN+U (U = 1 eV on V)", "starting_structure": "a calculated one from the Open Quantum Materials Database"}, "values": {"anisotropy_constant_MJ_per_m3": 0.017, "anisotropy_energy_meV_per_magnetic_atom": 0.011, "easy_axis": "[1 −0.13 0.75]", "hard_axis": "[−0.52 0.03 1]", "direction_is_clear_of_the_known_error": false, "orbital_moments_μB": {"spins along [1 −0.13 0.75]": {"V": -0.029}, "spins along [0.38 1 0.21]": {"V": -0.03}}}, "ground_state": {"method": "r²SCAN+U", "program": "dft", "energy_above_hull_meV_per_atom": 11, "magnetic_order": "antiferromagnetic"}, "notes_on_the_results": {"notes": ["These values may be far off, even in sign, since it is an insulator whose V has 2 of one spin's d orbitals, and none of the other's, over 80% full.", "The easiest direction comes out as [1 −0.13 0.75]. Spins along [0.38 1 0.21] cost 0.0114 meV per magnetic atom more, and along [−0.52 0.03 1], the hardest, 0.0976. The barrier between the first two is K = 0.0167 MJ/m³, to within about 0.0001 from the k-points and their smearing. K is less than semilocal functionals usually miss by in an insulator, so which direction is easier isn't settled. The order has less symmetry than the crystal, and this is for the domain whose spins are reversed by the shortest step along [1 −1 0] and kept by that along [110].", "In meV per magnetic atom, the energy along [0.38 1 0.21] less that along [1 −0.13 0.75] is made of +0.0139 from spin–orbit coupling in second variation and −0.0024 from the dipolar fields between the atoms (without a sample's shape). Half the change in each element's spin–orbit energy is Li +0.0000, Ta +0.0196, V −0.0051, O −0.0003. That splits what two elements cause together equally between them, and would add up to the first part if second order were exact.", "Orbital moments are means over a site's atoms, projected on orthogonalised (Löwdin) atomic orbitals, in second variation, and positive where parallel to the atom's spin.", "The dipolar part is summed over the spin density of the run without spin–orbit coupling. It leaves out each atom's field on itself, taking an atom to be all the points that lie nearest to it.", "In its projected form, r²SCAN sees the spin density only along the direction that is being tested, so a tilt of the spins away from that direction has no exchange field.", "The finest k-mesh has 576 points, with a smearing of 0.05 eV. The directions are compared by their free energies at that smearing. The PAW data and the cutoff, of 594 eV, are the defaults of the DFT code."]}, "run_times": {"this_property": ["r²SCAN single point, 2 runs (24 atoms, spin-polarised): 37 s (72 k-points) and 82 s (60 k-points) on 8 vCPUs (Intel Xeon).", "NumPy and SciPy, dipolar sum over the spin density: 18 s on 8 vCPUs (Intel Xeon).", "r²SCAN single point with force-theorem magnetic anisotropy, continued from the converged state (24 atoms, 72 k-points, 576-point k-mesh for the non-self-consistent bands, spin-polarised): 12 min on 8 vCPUs (Intel Xeon).", "Together these used 1.9 vCPU-hours."]}}